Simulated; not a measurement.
{"material": "amorphous Al₂SiO₅", "defect": "interstitial F", "method": "These results are calculated by density functional theory, in the hybrid HSE06 unless a key names another functional. The film is modelled by 6 periodic cells, with no surface, which were chosen from 8 for a low energy, a wide gap and few dangling bonds. First the learned potential PET-MAD-S 1.6 quenched them from the melt at about 70 K/ps, with springs to keep hot anions from pairing. r²SCAN then aged each by keeping whichever of over 100 local disturbances lowered it, and r²SCAN+rVV10 relaxed it to zero stress. Plain r²SCAN then relaxed its atoms once more. Each site is a random hollow of a cell. The film only relaxes about the defect, and isn't melted or annealed with it, so an impurity that was there during growth may be bonded otherwise. The search can move the defect by a bond or more, and to another place at each charge. Our plane-wave PAW DFT code relaxed each charge at fixed volume and spin, first in r²SCAN (500 eV) from distorted starts and from the neighbouring charges' structures, and then in HSE06 (450 eV) from the best of those, at the k-point (¼, ¼, ¼), with Γ too for the band edges. Spin–orbit coupling and zero-point motion are left out. Charged cells have Kumagai and Oba's correction, and vertical levels that of Gake et al., both in our own code, with the film's dielectric constants from perturbation theory in r²SCAN, at Γ in one to three of its cells.", "known_error": "In our tests, mostly on vacancies, H and main-group guests in oxides and nitrides, a site's thermodynamic level in HSE06 moved by 0.05 eV in VASP at the same structures (root mean square), by 0.2 in a cell four times as large, and by 0.2 with 60% more starts, which moved a mean of six sites by 0.1. Most hardly moved, and a few by 1 eV or more. Those starts moved HSE06's vertical levels by 0.4 eV, and formation energies in both HSE06 and r²SCAN by 0.2, apart from two sites in Si₃N₄. Where we compared them, HSE06's gaps of such cells lay from about 1.5 eV under measured ones (SiO₂ and AlN) to about 1 over (Nb₂O₅), so whether a level near an edge is in a real film's gap isn't settled.", "check_against_measurements": "In HSE06, eleven vertical levels in amorphous oxides were 0.9 eV from measured absorption, photoemission and detrapping energies (root mean square), which misses our bar of 0.6, though an absorption also has the attraction that these leave out. The error in a change was 1.2 eV, against 2.1 for predicting none. HSE06's thermodynamic levels in two silicate glasses failed against redox potentials in melts: under 80% of pairs were in order, and changes were worse than predicting none. A melt compensates each charge and these cells don't, and the errors follow the defect's charge, by about 1 eV for each unit.", "warnings": ["Some of these results are doubtful; see the notes after them."], "definitions": "A level is the Fermi level at which two relaxed charges are equal in energy, whatever barrier lies between them. A vertical level keeps the atoms of its first charge, and has no attraction between electron and hole. Each method's edges are its own highest filled and lowest empty levels of the same cell with nothing added. They can be tail states, and they and the film's own traps can lie on the miscoordinated atoms that a fast quench leaves. U is the level at which a charge gains an electron less that at which it loses one. It is given only at sites where every carrier is on or beside the defect, so its mean needn't be the difference of the mean levels. A carrier counts as spread if under about half of it lies in a sphere of 15 atoms' volume. So small a cell can't hold a shallow, hydrogen-like state. A state with no unpaired electron is spin-restricted. Each method has its own state of each charge, which is the lowest that it found, except that one with a spread carrier has to be 0.7 eV lower to count, and one with a carrier trapped elsewhere 0.5 eV. Charges that weren't tried can be lower, as the film itself can trap further carriers. A bond is any contact within 0.45 Å of the covalent radii's sum that no third atom bridges at over 80°. Formation energies have the Fermi level at the method's own valence edge, and exchange atoms with F₂ molecules. They leave out what the glass itself gained, where undoing the defect shows a gain. An atom's spin or share is that in its Voronoi cell.", "charges_tried": ["0", "−1"], "site": "1 of 6", "place_angstrom": [0.42, 9.21, 8.8], "the_host_cells_atoms_by_number_of_bonds_in_r2scan": {"Al": {"4": 12, "5": 13, "6": 3}, "O": {"2": 24, "3": 45, "4": 1}, "Si": {"4": 14}}, "structure_before_relaxing_made_from_the_r2scan_host": {"lattice_angstrom": [[10.888, -0.079, 0.118], [-0.082, 11.377, -0.015], [0.118, -0.008, 10.495]], "positions_angstrom": {"Al1": [5.5, 3.49, 6.56], "Al2": [3.25, 6.73, 4.83], "Al3": [6.66, 0.63, 7.4], "Al4": [4.6, 1.28, 4.13], "Al5": [5.58, 9.27, 8.54], "Al6": [2.95, 8.2, 7.09], "Al7": [7.07, 10.8, 4.66], "Al8": [3.41, 3.93, 8.96], "Al9": [7.32, 7.3, 9.79], "Al10": [5.55, 6.61, 2.05], "Al11": [2.22, 10.09, 4.27], "Al12": [3.29, 8.35, 0.02], "Al13": [9.61, 1.82, 4.29], "Al14": [3.8, 2.05, 1.01], "Al15": [4.62, 9.95, 5.51], "Al16": [9.02, 7.96, 2.28], "Al17": [9.33, 3.24, 0.22], "Al18": [4.74, 3.98, 3.48], "Al19": [0.73, 3.46, 8.5], "Al20": [0.29, 7.69, 0.63], "Al21": [0.45, 5.85, 3.08], "Al22": [9.62, 0.6, 8.81], "Al23": [5.57, 4.76, 10.39], "Al24": [9.42, -0.14, 6.18], "Al25": [1.47, 1.46, 10.24], "Al26": [2.8, 3.67, 5.83], "Al27": [2.96, 6.21, 1.85], "Al28": [4.69, -0.07, 9.98], "O29": [5.91, 11.35, 5.91], "O30": [1.87, 6.25, 0.49], "O31": [9.1, 10.78, 9.96], "O32": [1.72, 8.86, 0.59], "O33": [4.51, 9.3, 7.14], "O34": [0.99, 4.33, 2.47], "O35": [4.35, 5.15, 2.04], "O36": [3.22, 8.73, 5.03], "O37": [10.42, 9.11, 1.55], "O38": [6.43, 4.31, 2.99], "O39": [10.54, 5.6, 7.31], "O40": [1.7, 6.98, 6.1], "O41": [3.65, 11.17, 4.59], "O42": [5.31, 0.79, 0.88], "O43": [8.51, 4.02, 7.63], "O44": [0.67, 11.32, 0.34], "O45": [1.83, 0.62, 6.98], "O46": [5.75, 11.18, 8.64], "O47": [1.2, 3.31, 6.74], "O48": [8.55, 3.14, 4.03], "O49": [3.86, 3.46, 7.25], "O50": [7.46, 1.96, 1.91], "O51": [10.23, 4.3, 9.44], "O52": [8.65, 0.37, 4.58], "O53": [5.95, 7.41, 8.39], "O54": [0.13, 1.73, 8.78], "O55": [10.65, 5.82, 4.75], "O56": [7.1, 9.13, 9.48], "O57": [8.29, 8.26, 0.65], "O58": [6.04, 5.1, 6.8], "O59": [0.31, 7.16, 9.46], "O60": [4.07, 7.54, 1.37], "O61": [4.59, 5.35, 8.96], "O62": [3.29, 0.87, 10.16], "O63": [10.76, 2.5, 0.82], "O64": [1.71, 10.34, 2.67], "O65": [2.11, 6.65, 3.3], "O66": [5.18, 2.76, 5.01], "O67": [10.33, 6.69, 2.04], "O68": [6.23, 6.29, 0.43], "O69": [0.82, 10.29, 5.3], "O70": [8.49, 6.39, 8.93], "O71": [5.0, 6.9, 3.96], "O72": [6.0, 9.29, 4.45], "O73": [4.32, 2.37, 2.73], "O74": [2.09, 2.12, 1.46], "O75": [2.94, 7.51, 8.95], "O76": [10.37, 10.71, 7.55], "O77": [4.47, 9.56, 9.96], "O78": [8.22, 9.8, 5.94], "O79": [1.95, 5.09, 8.53], "O80": [2.09, 2.92, 9.43], "O81": [8.64, 4.15, 1.52], "O82": [7.24, 10.61, 1.37], "O83": [10.53, 1.4, 5.81], "O84": [4.4, 3.42, 10.45], "O85": [9.08, 8.65, 3.85], "O86": [10.01, 7.87, 6.25], "O87": [4.07, 6.78, 6.61], "O88": [3.51, 4.82, 4.71], "O89": [7.44, 7.35, 5.41], "O90": [6.46, 2.4, 7.64], "O91": [2.37, 2.19, 4.96], "O92": [6.1, 0.36, 3.41], "O93": [8.39, 0.65, 7.43], "O94": [6.95, 4.0, 9.73], "O95": [1.82, 9.41, 7.62], "O96": [7.05, 7.41, 2.75], "O97": [10.97, 1.81, 3.29], "O98": [8.54, 2.11, 9.55], "Si99": [5.19, 6.17, 7.63], "Si100": [6.59, 0.62, 1.87], "Si101": [9.37, 5.23, 8.34], "Si102": [0.11, 6.65, 5.99], "Si103": [1.21, 1.78, 6.04], "Si104": [7.61, 3.11, 8.62], "Si105": [8.76, 8.36, 5.39], "Si106": [0.76, 2.8, 2.06], "Si107": [6.39, 7.7, 4.22], "Si108": [1.0, 10.53, 6.9], "Si109": [7.76, 3.45, 2.67], "Si110": [1.74, 6.44, 9.34], "Si111": [7.97, 9.81, 0.13], "Si112": [0.88, 10.13, 1.33], "F113": [0.42, 9.21, 8.8]}}, "gap_in_hse06_ev": 5.77, "gap_in_r2scan_ev": 4.63, "levels": [{"charges": "0/−1", "above_valence_edge_in_hse06_ev": 1.13, "below_conduction_edge_in_hse06_ev": 4.65, "above_valence_edge_in_r2scan_ev": 0.36, "notes_on_hse06": ["Here a carrier lies mainly on the film's atoms beyond the defect's first neighbours at charge 0, in a trap that the film has anyway or that the defect made."]}], "states_in_hse06": [{"charge": "0", "unpaired_electrons": 1, "carriers": "some trapped elsewhere in the film", "lowest_of_the_charges_tried_at_fermi_levels": "below 1.13 eV", "formation_energy_in_hse06_ev": -0.56, "formation_energy_in_r2scan_ev": -0.94, "bonds_of_the_added_F": "Al at 1.79, Si at 2.00 Å", "atoms_with_most_spin": [{"atom": "O54", "spin": 0.81, "from_the_added_atom_angstrom": 4.5, "bonds": "Al at 1.79, Al at 1.90 Å"}, {"atom": "O98", "spin": 0.12, "from_the_added_atom_angstrom": 4.9, "bonds": "Si at 1.65, Al at 1.84, Al at 1.98 Å"}], "unpaired_electrons_tried_in_either_method": [1], "starts": {"HSE06": 3, "r²SCAN": 13}, "largest_force_ev_per_angstrom": 0.023, "relaxed_positions_of_atoms_that_moved_over_0.15_angstrom": {"Al4": [4.78, 1.22, 4.16], "Al14": [3.95, 2.06, 1.09], "Al19": [0.79, 3.6, 8.37], "Al20": [-0.22, 8.02, 0.22], "Al21": [0.42, 6.01, 2.95], "Al22": [9.47, 0.6, 8.7], "Al25": [1.72, 1.48, 10.45], "Al28": [4.81, -0.1, 10.06], "O30": [2.19, 5.94, 0.42], "O31": [8.88, 11.11, 10.03], "O32": [1.5, 8.83, 0.5], "O34": [0.82, 4.4, 2.44], "O37": [10.22, 9.38, 1.59], "O38": [6.51, 4.16, 2.95], "O42": [5.51, 0.78, 0.88], "O45": [1.7, 0.72, 7.09], "O50": [7.68, 1.84, 1.92], "O54": [-0.2, 1.98, 8.39], "O55": [10.61, 6.02, 4.63], "O59": [0.37, 6.88, 9.48], "O62": [3.43, 0.85, 10.36], "O63": [10.9, 2.5, 0.67], "O67": [10.35, 6.9, 1.91], "O74": [2.2, 2.31, 1.49], "O80": [2.06, 2.69, 9.2], "O82": [7.38, 10.45, 1.42], "O98": [8.61, 2.22, 9.46], "Si100": [6.8, 0.49, 1.85], "Si110": [1.84, 6.32, 9.43], "Si111": [8.2, 9.74, 0.08], "F113": [-0.98, 9.03, 9.53]}}, {"charge": "−1", "unpaired_electrons": 0, "lowest_of_the_charges_tried_at_fermi_levels": "above 1.13 eV", "formation_energy_in_hse06_ev": 0.57, "formation_energy_in_r2scan_ev": -0.58, "correction_included_in_hse06_ev": 0.16, "bonds_of_the_added_F": "Al at 1.70 Å", "unpaired_electrons_tried_in_either_method": [0], "starts": {"HSE06": 1, "r²SCAN": 10}, "largest_force_ev_per_angstrom": 0.032, "relaxed_positions_of_atoms_that_moved_over_0.15_angstrom": {"Al16": [9.11, 8.09, 2.31], "Al20": [-0.15, 8.01, 0.16], "Al21": [0.42, 5.98, 2.92], "O30": [2.29, 5.82, 0.34], "O31": [8.9, 11.03, 10.04], "O32": [1.54, 8.79, 0.5], "O34": [0.84, 4.38, 2.45], "O37": [10.3, 9.34, 1.65], "O55": [10.6, 6.01, 4.59], "O59": [0.39, 6.75, 9.53], "O64": [1.81, 10.23, 2.64], "O67": [10.35, 6.87, 1.87], "O79": [2.02, 5.01, 8.38], "Si110": [1.87, 6.25, 9.38], "F113": [-0.74, 8.95, 9.44]}}], "notes_on_the_results": {"warnings": ["HSE06 often shares a hole between two O in silica, as at five of our six sites of Al there, where spin resonance finds it on one."]}}